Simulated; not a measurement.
{"formula": "Mg3CoO4", "space_group": "Cmmm", "property": "lattice thermal conductivity", "of": {"temperature_K": 300}, "method": {"name": "the phonons' Boltzmann equation with three-phonon, four-phonon and isotope scattering but none by spins, and wave-like tunnelling between branches, on forces from r²SCAN+U", "program": "The DFT code, phono3py 4.13 and FourPhonon 1.3, with our own scripts for the force constants", "known_error": "In our test of r²SCAN near 300 K on 44 crystals that are bonded in three dimensions, it lay typically 13% above single crystals' measured values and 50% above polycrystals', and one in ten was off by a factor of 2. None of those was a metal or a magnet, or held hydrogen."}, "notes": ["The conductivity is a mean over directions, for the perfect lattice as it is at 0 K, whether or not that survives to this temperature.", "The force constants were fitted to the forces in 68 randomly displaced supercells, with Born charges found by perturbation theory with PBEsol+U, on the crystal as relaxed in that, with a U of 3.32 eV on Co.", "The strongest bonds set the cubic forces' share, which says little of a loosely held atom.", "The carriers' medians are weighted by the heat that each mode carries, and that of the free path needn't be the product of the other two. These medians follow whichever modes still carry the heat, so more scattering can raise them.", "Branches are counted from the lowest at each wavevector.", "The phonons' mesh has 1,530 wavevectors, and a listed mode's share of the heat is that of all its equivalent wavevectors together. The modes nearest Γ also stand for the longer waves that the mesh misses, so their shares, and those of the lowest frequencies, depend on the mesh.", "Tunnelling between branches is in the conductivity, and is left out of the shares of the heat and of the medians.", "The crystal is taken as perfectly ordered, and any mixing of its elements on one kind of site, as in a solid solution, would usually lower the conductivity, and greatly if their masses differ widely.", "An element's sites are numbered in the order in which the structure lists them.", "The heat capacity and the diffusivity too are the vibrations' alone.", "Wavevectors q are in the reciprocal axes of the conventional cell.", "The remaining notes are on the crystal's structure and ground state.", "In our tests on oxides, the gap in r²SCAN with a U missed measured ones by 0.5 eV on average, and was about as often too wide as too narrow.", "r²SCAN+U can choose the wrong magnetic order, or give one to a crystal that really has none."], "structure": {"cell": {"a": 5.959, "b": 8.451, "c": 2.984}, "sites": [["Mg", "2a", 0, 0, 0], ["Mg", "4f", 0.25, 0.25, 0.5], ["Co", "2b", 0.5, 0, 0], ["O", "4h", 0.2455, 0, 0.5], ["O", "4i", 0, 0.2468, 0]], "relaxed_in": "r²SCAN+U (U = 2.3 eV on Co)", "starting_structure": "a calculated one from the Open Quantum Materials Database"}, "values": {"conductivity_W_per_m_K": 28, "conductivity_by_axis_W_per_m_K": {"a": 28, "b": 26, "c": 31}, "isotopically_pure_conductivity_W_per_m_K": 30, "conductivity_in_100_nm_grains_W_per_m_K": 15, "conductivity_by_axis_within_one_100_nm_grain_W_per_m_K": {"a": 15, "b": 13, "c": 17}, "frequency_below_which_heat_is_carried_in_100_nm_grains_cm-1": {"50%": 213, "90%": 401}, "percent_of_heat_by_the_lowest_three_branches_in_100_nm_grains": 50, "lattice_thermal_diffusivity_mm2_per_s": 8.4, "isochoric_heat_capacity_MJ_per_m3_K": 3.36, "heat_carriers": {"median_free_path_nm": 83, "median_speed_km_per_s": 5.1, "median_lifetime_ps": 13, "percent_of_heat_capacity_that_carries_half_the_heat": 0.54}, "frequency_below_which_heat_is_carried_cm-1": {"50%": 104, "90%": 346}, "percent_of_heat_by_frequency_cm-1": {"0 to 50": 26, "50 to 100": 23, "100 to 150": 16, "150 to 200": 7, "200 to 250": 3, "250 to 300": 8, "300 to 350": 7, "350 to 400": 4, "400 to 450": 3, "over 450": 2}, "percent_of_heat_by_branch": {"1": 16, "2": 42, "3": 14, "4": 2, "5": 2, "6": 3, "7 to 24": 21}, "modes_that_carry_the_most_heat": [{"branch": 2, "at": "q = (0, 0, 1/17)", "equivalent_wavevectors": 2, "frequency_cm-1": 36, "speed_km_per_s": 5.4, "lifetime_ps": 430, "percent_of_heat": 5.6}, {"branch": 2, "at": "q = (0, 1/5, 0)", "equivalent_wavevectors": 2, "frequency_cm-1": 44, "speed_km_per_s": 5.5, "lifetime_ps": 250, "percent_of_heat": 4.2}, {"branch": 2, "at": "q = (1/9, 0, 0)", "equivalent_wavevectors": 2, "frequency_cm-1": 33, "speed_km_per_s": 5.4, "lifetime_ps": 350, "percent_of_heat": 4.2}, {"branch": 1, "at": "q = (0, 1/5, 0)", "equivalent_wavevectors": 2, "frequency_cm-1": 43, "speed_km_per_s": 5.4, "lifetime_ps": 240, "percent_of_heat": 3.9}, {"branch": 2, "at": "q = (1/9, 1/5, 1/17)", "equivalent_wavevectors": 8, "frequency_cm-1": 66, "speed_km_per_s": 5.4, "lifetime_ps": 90, "percent_of_heat": 3.9}, {"branch": 2, "at": "q = (1/9, 0, 1/17)", "equivalent_wavevectors": 4, "frequency_cm-1": 49, "speed_km_per_s": 5.3, "lifetime_ps": 170, "percent_of_heat": 3.7}, {"branch": 1, "at": "q = (1/9, 0, 1/17)", "equivalent_wavevectors": 4, "frequency_cm-1": 48, "speed_km_per_s": 5.2, "lifetime_ps": 160, "percent_of_heat": 3.5}, {"branch": 3, "at": "q = (0, 0, 1/17)", "equivalent_wavevectors": 2, "frequency_cm-1": 58, "speed_km_per_s": 8.6, "lifetime_ps": 47, "percent_of_heat": 1.6}], "heat_capacity_weighted_anharmonic_linewidth_percent_of_frequency": 1.0, "cubic_forces_at_classical_thermal_displacements_percent_of_harmonic": 13, "four_phonon_percent_of_heat_carrying_phonons_scattering": 7, "tunnelling_percent_of_conductivity": 2}, "ground_state": {"method": "r²SCAN+U", "program": "dft", "energy_above_hull_meV_per_atom": 2, "magnetic_order": "antiferromagnetic"}, "notes_on_the_results": {"notes": ["The forces are those of the antiferromagnetic state that was calculated, at 0 K. Its spins or orbitals then have less symmetry than the crystal, so the fit averages the force constants over their domains, and misses the harmonic forces by 2.5%. Heat that the spins carry is left out, and so is their scattering of phonons. That scattering would lower the lattice's part, above all where the spins are disordered. In our test at 300 K, MnF₂, MnO and MnTe, and NiO and Fe₂O₃ with a U, came out at 0.7 to 1.4 times their measured conductivities, but Cr₂O₃ at 3.4 times.", "The conductivity would be 9% higher without four-phonon scattering, and unchanged in the relaxation-time approximation.", "Our own correction for the longest sound waves, which phono3py's mesh samples poorly, gives 14% of the conductivity.", "The grains' walls are taken to scatter every phonon. The conductivity in grains includes 0.71 W/(m K) of tunnelling, which was calculated again with the walls' scattering added to the modes' widths. The values by axis within one grain include tunnelling.", "By the fitted force constants, the lowest optical mode at Γ is 212 cm⁻¹, moving the atoms mostly along c, with 66% of its kinetic energy on Co and 26% on Mg (17% on Mg2); and the lowest mode of the waves that double the cell, at q = (1/2, 1/2, 0), is 148 cm⁻¹, moving the atoms mostly along c, with 76% of its kinetic energy on Co, 14% on O and 10% on Mg (10% on Mg2). A mode can be low because its atoms are heavy, so these shares needn't show which atom is held most loosely.", "A separate calculation of its harmonic spectrum, by frozen waves, found no imaginary mode at its own wavevectors."]}, "run_times": {"this_property": ["Drawing of randomly displaced supercells: 2 s on 4 vCPUs (AMD EPYC).", "r²SCAN+U single point, 72 runs (spin-polarised): from 9 s (48 atoms, 8 k-points) to 3.1 min (64 atoms, 2×2×2 k-mesh) on 16 vCPUs, summing to 52 min.", "PBEsol+U single point, 4 runs (16 atoms, spin-polarised): from 7 s to 10 s (both of those: 60 k-points) on 4 vCPUs (Intel Xeon), summing to 33 s.", "PBEsol+U search for the lowest filling of the orbitals, 2 runs (16 atoms, 20 k-points, spin-polarised, light settings): 6 to 25 s each on 4 vCPUs (Intel Xeon).", "PBEsol+U relaxation, 2 runs (16 atoms, spin-polarised): 11 s (270 k-points, 2 steps) and 13 s (60 k-points, 6 steps) on 16 vCPUs (Intel Xeon).", "PBEsol+U single point with band energies, 2 runs (16 atoms, 270 k-points, spin-polarised): 10 s (bands at 50 k-points) and 43 s (bands at 130 k-points) on 16 vCPUs (Intel Xeon).", "PBEsol+U DFPT permittivity and Born charges with their ground state (16 atoms, 120 k-points, further k-points of its own for the field's response, spin-polarised): 28 s on 16 vCPUs (AMD EPYC).", "phono3py and FourPhonon, phonon Boltzmann transport with three-phonon scattering and randomly sampled four-phonon processes, after a fit of force constants to given forces (8 atoms, 1,530 three-phonon q-points): 4.1 min on 16 vCPUs (Intel Xeon).", "Together these used 16 vCPU-hours."]}}